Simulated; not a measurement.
{"formula": "Dy2Te4O11", "space_group": "C2/c", "property": "relaxed structure and formation energy", "method": {"name": "r²SCAN", "program": "our DFT code", "known_error": "On compounds of trivalent lanthanides with 4f in the core in our tests, it missed measured volumes by 1.5% and five formation enthalpies by 0.1 eV per atom on average. Its competing phases and elements may have used one too. Put on one zero, their energies agreed within 0.13 meV per atom in nine of ten, but about one magnetic run in fifty ended in another state."}, "notes": ["A learned potential took the relaxation's first steps, and DFT finished it. No distortion of lower symmetry was looked for, except any that an order of spins or orbitals brings, so the crystal may be unstable against one.", "The values with spin–orbit coupling rest on a further run, with no atom moved. All the others leave it out. In our tests on six compounds, our DFT code and VASP differed by 0.01 eV per atom on average in the coupling's effect on the formation energy.", "The hull is built from a list of measured and predicted phases of these elements, in the same method. Most of those were relaxed by a learned potential and then loosely by DFT, which in a few left the potential's cell as it was.", "A label such as Te1 counts that element's sites, in the structure's order.", "Our list of phases has no other structure of this formula, so none was compared.", "Dy is calculated as trivalent, with its 4f electrons held in the core, so their moment and levels are left out. Its PAW file is pslibrary's, regenerated with an added f projector that was set by agreement with VASP.", "Holding 4f in the core leaves false steps in formation energy from one lanthanide to the next. In our tests against measurement, and relative to La₂O₃, the sesquioxides in plain r²SCAN are bound too weakly by 0.4 eV for each Pr, 0.25 for Nd and 0.1 for Sm, and too strongly by up to 0.1 for Tb to Er and 0.2 for Tm. Gd's and Lu's, with 4f in the valence, are 0.15 and 0.2 too weak on that scale. The steps are smaller in alloys. The energy above the hull mostly cancels these steps. A frozen 4f shell overstates the lanthanides' contraction. In our r²SCAN tests against measured cells, insulators' volumes were typically 2% too large with Pr or Nd and 1 to 2% too small with Dy to Tm, against 0.5% too large with Y, La or Lu.", "The gap in r²SCAN is usually too narrow, but the 4f levels that are left out, above all Pr's and Tb's, can really lie inside a wide gap, and make the real one narrower still.", "Its values with spin–orbit coupling are our DFT code's without it, plus the changes that VASP finds in r²SCAN, since our DFT code can't add it with our PAW files that hold 4f electrons in the core."], "values": {"formation_energy_eV_per_atom": -2.01, "energy_above_hull_meV_per_atom": 0, "band_gap_eV": 3.81, "gap_is_direct": false, "least_direct_gap_eV": 3.94, "density_g_per_cm3": 6.82, "volume_Å3_per_atom": 14.49, "magnetic_order_without_4f_moments": "none", "formation_energy_with_spin_orbit_eV_per_atom": -1.997, "band_gap_with_spin_orbit_eV": 3.78, "least_direct_gap_with_spin_orbit_eV": 3.91, "dimensions_of_bonding": 3, "is_polar": false, "nearest_neighbours_Å": {"Te–O": 1.84, "Dy–O": 2.25}, "neighbours": {"Dy": "8 O at 2.25 to 2.51 Å", "Te1": "4 O (3 at 1.84 to 2.01 and 1 at 2.33 Å)", "Te2": "3 O (1 at 1.87, 1 at 1.88 and 1 at 1.90 Å) [TeO₃ trigonal pyramid]", "O1": "2 Te at 2.01 Å (142° apart)", "O2, O3 and O5": "1 Te at 1.87 to 1.90 Å and 2 Dy at 2.25 to 2.51 Å", "O4": "1 Te at 1.84 Å and 1 Dy at 2.27 Å", "O6": "2 Te at 1.90 and 2.33 Å and 1 Dy at 2.43 Å"}, "shortest_distances_of_other_pairs_Å": {"Dy–Dy": 3.75}, "lowest_mixture_of_other_formulas": [{"formula": "Dy2Te5O13", "space_group": "P-1", "share_of_atoms": 0.588, "formation_energy_eV_per_atom": -1.869, "structure_is_from": "the Materials Project"}, {"formula": "Dy2Te3O9", "space_group": "P2_1/c", "share_of_atoms": 0.412, "formation_energy_eV_per_atom": -2.192, "structure_is_from": "the Materials Project"}], "energy_above_that_mixture_meV_per_atom": -9}, "measured": ["Measured at an unlisted temperature: a = 12.414 Å, b = 5.117 Å, c = 16.046 Å and β = 106.13° (Zeitschrift für Naturforschung B 59, 881, 2004; COD 7222549). The relaxed volume is 0.6% larger. In the measured cell, the relaxed fractional coordinates put every atom within 0.06 Å of its measured place.", "Measured: volume 14.40 Å³/atom (diffraction)."], "structure": {"cell": {"a": 12.385, "b": 5.123, "c": 16.126, "beta": 105.69}, "sites": [["Dy", "8f", 0.1184, 0.2481, 0.0364], ["Te", "8f", 0.121, 0.2208, 0.6983], ["Te", "8f", 0.1288, 0.2191, 0.3745], ["O", "4e", 0, 0.6516, 0.25], ["O", "8f", 0.0238, 0.082, 0.5955], ["O", "8f", 0.0704, 0.39, 0.4555], ["O", "8f", 0.1466, 0.4439, 0.1669], ["O", "8f", 0.208, 0.0454, 0.9465], ["O", "8f", 0.2465, 0.0636, 0.6259]], "relaxed_in": "r²SCAN", "before_relaxation": {"source": "a measured one from the Crystallography Open Database", "space_group": "C2/c", "cell": {"a": 12.414, "b": 5.117, "c": 16.046, "beta": 106.13}, "sites": [["Dy", "8f", 0.1191, 0.247, 0.0369], ["Te", "8f", 0.1215, 0.2245, 0.7005], ["Te", "8f", 0.1279, 0.2217, 0.3731], ["O", "4e", 0, 0.6467, 0.25], ["O", "8f", 0.0255, 0.0854, 0.5968], ["O", "8f", 0.0698, 0.3891, 0.4541], ["O", "8f", 0.1489, 0.4424, 0.1693], ["O", "8f", 0.2073, 0.0423, 0.9455], ["O", "8f", 0.2494, 0.0604, 0.6287]]}}, "notes_on_the_results": {"notes": ["Through its 8 O, Dy shares edges with 3 Dy and 1 Te, and corners with 7 Te. Through its 4 O, Te1 shares an edge with 1 Dy, and corners with 2 Dy and 2 Te (Te–O–Te 117 to 142°). Through its 3 O, Te2 shares corners with 5 Dy and 1 Te (Te–O–Te 117°).", "The formation energy is relative to hcp Dy (taken without spin, though weak 5d moments would lower that metal by about 20 meV per atom in r²SCAN with 4f frozen), trigonal Te and O₂ molecules.", "The relaxed crystal is itself among the listed phases, one from the Materials Project, and the Materials Project or the COD lists a sample in its space group.", "No moments survive from a start with parallel spins.", "The band gap is indirect, from Γ to a point near k = (1, 0.4, 0). The least direct gap lies at a point near k = (1, 0.4, 0). Here k is in the reciprocal axes of the conventional cell.", "In VASP's r²SCAN, the gap with spin–orbit coupling is 3.76 eV, against 3.79 eV without it."]}, "run_times": {"relaxation_and_ground_state": ["The learned potential PET-OMat, first guess at the structure, which DFT may not use (34 atoms): 10 s on 4 vCPUs (Intel Xeon).", "Our DFT code, r²SCAN single point, 2 runs (34 atoms): 14 s (25 k-points, spin-polarised) and 20 s (108 k-points) on 16 vCPUs (AMD EPYC).", "Our DFT code, r²SCAN relaxation (34 atoms, 25 k-points, 8 steps): 21 s on 16 vCPUs (AMD EPYC).", "Our DFT code, r²SCAN single point with band energies, 2 runs (34 atoms, 25 k-points): 15 s (bands at 23 k-points) and 19 s (bands at 48 k-points) on 16 vCPUs (AMD EPYC)."]}}